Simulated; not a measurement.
{"material": "amorphous In₆₄Zn₃₆ oxide", "nominal_atomic_percent": {"In": 27.59, "O": 56.9, "Zn": 15.52}, "how_its_cells_were_made": "The learned potential PET-MAD-S 1.6 cooled 6 melts of about 101 atoms (starting temperature 3200 to 3600 K) at 70 to 80 K/ps, with its pressure corrected to DFT's, to 45% of their starting temperature, and then to 300 K in a few ps. VASP, in r²SCAN+rVV10 without spin, then relaxed each glass's atoms and volume at 0 K. Springs kept the hot anions from pairing. So fast a quench leaves more disorder than a real glass has, and the composition may really crystallise or unmix.", "cell": "Number 1 of 6. One cell's values scatter about the glass's.", "atoms_in_the_cell": {"In": 28, "O": 58, "Zn": 16}, "structure": {"method": "A learned potential's quench, last relaxed in r²SCAN+rVV10 by our DFT code.", "cubic_cell_side_angstrom": 10.87, "positions_angstrom": {"In": [[4.36, 8.12, 5.7], [9.02, 0.35, 5.15], [1.24, 7.56, 7.95], [9.37, 5.05, 10.23], [6.76, 2.44, 9.83], [2.97, 4.49, 6.53], [2.76, 9.83, 2.56], [10.01, 10.13, 7.99], [4.28, 7.98, 9.02], [6.47, 5.61, 7.45], [9.78, 6.23, 2.4], [9.68, 1.94, 1.35], [3.01, 1.76, 4.34], [3.53, 10.76, 7.5], [1.36, 7.34, 0.51], [8.79, 2.52, 7.45], [7.05, 7.37, 10.8], [10.64, 3.47, 4.16], [1.9, 6.65, 4.41], [6.65, 9.57, 7.58], [7.68, 10.4, 10.59], [3.51, 2.26, 9.58], [4.99, 4.47, 4.01], [3.87, 5.16, 10.02], [4.82, 2.14, 1.65], [1.83, 4.51, 1.77], [9.03, 9.35, 2.62], [5.9, 9.88, 2.94]], "O": [[6.15, 0.84, 0.43], [1.58, 3.09, 5.2], [6.27, 3.08, 2.85], [9.33, 10.75, 1.01], [2.37, 3.82, 10.63], [3.63, 9.9, 9.46], [6.19, 9.16, 9.62], [5.85, 5.79, 2.54], [0.62, 9.33, 9.24], [8.25, 5.97, 0.94], [5.07, 3.41, 10.67], [4.38, 3.03, 5.56], [10.26, 1.04, 6.87], [0.11, 8.74, 6.6], [4.95, 1.49, 8.29], [6.52, 5.26, 5.33], [4.41, 5.08, 8.02], [8.25, 3.22, 0.43], [3.03, 8.5, 7.27], [1.67, 0.58, 3.15], [8.87, 8.94, 9.45], [9.94, 3.55, 8.92], [4.46, 9.08, 1.57], [10.35, 8.07, 1.49], [10.24, 9.77, 4.3], [1.66, 9.42, 0.82], [7.61, 10.77, 3.56], [9.37, 1.84, 3.56], [2.06, 1.07, 8.6], [5.53, 8.18, 4.04], [10.56, 6.31, 8.77], [5.14, 10.14, 6.32], [5.02, 6.77, 10.68], [3.44, 3.42, 2.78], [4.46, 0.57, 3.17], [8.65, 7.53, 3.76], [0.59, 5.43, 3.5], [2.69, 6.48, 1.96], [0.19, 5.53, 0.69], [3.32, 1.1, 0.51], [8.0, 0.9, 8.93], [2.27, 0.42, 5.89], [3.76, 5.94, 5.04], [6.98, 3.53, 7.97], [0.39, 1.41, 10.79], [0.48, 2.99, 2.17], [1.4, 6.02, 6.42], [8.49, 6.69, 6.53], [9.76, 3.91, 6.1], [7.5, 1.78, 5.82], [7.27, 8.93, 1.35], [5.68, 7.6, 7.39], [2.5, 6.88, 9.64], [7.64, 6.1, 9.21], [2.48, 8.64, 4.32], [8.41, 9.71, 6.59], [8.82, 4.62, 3.41], [1.66, 3.58, 7.91]], "Zn": [[1.22, 1.9, 6.85], [1.6, 1.46, 1.46], [4.57, 7.08, 1.83], [7.41, 2.01, 3.85], [6.86, 6.79, 3.95], [10.48, 9.45, 0.06], [1.86, 10.62, 10.09], [5.8, 2.34, 6.73], [9.37, 8.16, 5.53], [1.11, 9.86, 5.22], [4.73, 10.36, 0.05], [8.96, 7.29, 8.29], [0.78, 2.86, 9.58], [8.48, 5.15, 5.3], [7.37, 4.46, 1.92], [0.06, 4.82, 7.44]]}}, "density": {"method": "The volume that VASP's r²SCAN+rVV10 gave after the learned potential's quench.", "known_error": "It was 4% from the measured density (root mean square) in 45 oxide glasses and dense films.", "g_per_cm3": 6.71}, "thermal_conductivity": {"method": "Calculated by the harmonic theory of Allen and Feldman, in r²SCAN+rVV10 without spin, by our plane-wave PAW DFT code. That relaxed the cell's atoms again at its volume, to 0.003 eV/Å, and found its force constants by perturbation theory, at 500 eV and Γ. They were interpolated to 4×4×4 wavevectors, with the long-ranged forces of the Born charges. A mode's diffusivity sums its couplings to the others by the heat flux, and we gave that sum's delta function a Gaussian's standard deviation of 0.97 meV, which is four spacings of the lower half of the modes. The modes have Bose–Einstein statistics, and the structure is frozen at every temperature. Anharmonicity, the long free paths of sound waves, any electrons' heat and a film's interfaces are left out.", "known_error": "It usually reads low, and it failed its check on films. For about 55 bulk oxide glasses at room temperature, it gave a median 0.8 of the measured value, and 0.65 to 1.1 for eight in ten. About a quarter of those were measured as diffusivities, which we multiplied by our own heat capacities. For 19 oxide and nitride films the median was 0.8 too, but that range was 0.5 to 1.6, and it predicted the changes between one laboratory's films no better than assuming none. In–Zn and In–Ga–Zn oxides read 0.45 to 0.75, and no oxide of Hf or Zr could be checked. Other temperatures are nearly unchecked, and the cold values can be much lower still, as Si₃N₄'s was at 100 K.", "at_300_k_w_per_m_k": 0.888, "along_x_y_and_z_at_300_k_w_per_m_k": [0.913, 0.846, 0.906], "by_temperature_w_per_m_k": {"100 K": 0.498, "150 K": 0.658, "200 K": 0.767, "250 K": 0.839, "300 K": 0.888, "400 K": 0.946, "500 K": 0.976, "600 K": 0.994}}, "dielectric_response": {"method": "Perturbation theory in r²SCAN+rVV10 by our DFT code, on a shifted 2×2×2 mesh, with the ions' part from the harmonic modes at Γ. One soft mode can dominate that part in a cell.", "known_error": "These weren't themselves checked against measurements. In 356 oxide cells both constants were a median 2% above those of a method in VASP, whose static constant erred by about 25% against measured oxides. That one was 1.6 to 1.8 times too high for five of nine films with much La or Zr, and only 0.4 to 0.6 of the four highest measured constants, those of Nb₂O₅, SrTa₂O₆, LaLuO₃ and a bismuth borate.", "electronic_dielectric_constant": 4.59, "static_dielectric_constant": 15.1, "mean_born_charges_e": {"In": 3.25, "O": -2.17, "Zn": 2.17}}, "run_times": ["r²SCAN+rVV10 relaxation, perturbation theory with a field and Allen–Feldman sums in our DFT code (102 atoms): 640 s on 16 vCPUs (AMD EPYC)."]}